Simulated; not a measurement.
{"formula": "Mg3CdS4", "space_group": "P-43m", "property": "refractive index and optical absorption", "method": {"name": "r²SCAN by independent particles, moved to HSE06's gap, without excitons, local fields, phonons or spin–orbit coupling", "program": "dft", "known_error": "In our tests on 54 crystals with direct gaps over 1.2 eV, it missed the refractive index measured below the gap by 3% on average, while Abbe numbers were about a quarter too high, and absorption near the edge was often only half the measured."}, "notes": ["The onsets share the error of HSE06's gap. In our tests on 150 semiconductors to which it gave 1 to 4 eV, HSE06 missed the measured gap by 0.3 eV on average, and was up to about 1 eV too narrow in ionic ones.", "The remaining notes are on the crystal's structure and ground state.", "The gap in r²SCAN is typically 20 to 30% too narrow, by our tests."], "structure": {"cell": {"a": 5.714}, "sites": [["Mg", "3c", 0, 0.5, 0.5], ["Cd", "1a", 0, 0, 0], ["S", "4e", 0.2568, 0.2568, 0.2568]], "relaxed_in": "r²SCAN", "starting_structure": "a calculated one, made by putting other elements into a structure from the Materials Project or the Crystallography Open Database and relaxing it with the learned potential PET-OMat"}, "values": {"refractive_index_at_long_wavelengths": 2.04, "electronic_permittivity": 4.17, "refractive_index_at_589_nm": 2.11, "abbe_number": 21, "onset_of_direct_absorption_at_1_per_μm_eV": 3.79, "onset_above_band_gap_eV": 0.01, "onset_of_direct_absorption_at_10_per_μm_eV": 4.67, "direct_absorption_at_589_nm_per_μm": 0, "efficiency_of_an_ideal_solar_cell_0.5_μm_thick_by_direct_absorption_percent": 0.3}, "ground_state": {"method": "r²SCAN", "program": "dft", "energy_above_hull_meV_per_atom": 24, "magnetic_order": "none"}, "notes_on_the_results": {"notes": ["Every transition is moved up by 0.49 eV, which makes the least direct gap 3.77 eV, as in HSE06. That is also its band gap.", "The transition across r²SCAN's least direct gap, at Γ, is allowed: its Kane energy 2|p|²/m is 10 eV, as a mean over polarisations. That is summed over the 3 transitions within about 0.03 eV of the lowest.", "Up to 11 eV, the mean ε₂, smoothed, has peaks of 8.0 at 7.0 eV and 8.3 at 8.5 eV."]}, "run_times": {"this_property": ["HSE06 single point with band energies (8 atoms, 32 k-points, bands at 1 k-point): 7 s on 16 vCPUs (AMD EPYC).", "r²SCAN single point with independent-particle optics, 2 runs (8 atoms, 5×5×5 k-mesh): 7 s (1 k-point for the optics, 17 empty bands) and 54 s (36 empty bands) on 4 vCPUs (Intel Xeon).", "Together these used 5.9 vCPU-minutes."]}}